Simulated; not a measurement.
{"material": "amorphous Ta₇₇Si₂₃", "nominal_atomic_percent": {"Si": 23.0, "Ta": 77.0}, "how_its_cells_were_made": "The learned potential PET-MAD-S 1.6 cooled 6 melts of about 100 atoms (starting temperature 3300 to 3700 K) at 36 to 40 K/ps, with its pressure corrected to DFT's, to 45% of their starting temperature, and then to 300 K in a few ps. VASP, in r²SCAN at one k-point, without spin, then relaxed each glass's atoms and volume at 0 K. So fast a quench leaves more disorder than a real glass has, and the composition may really crystallise or unmix.", "cell": "Number 2 of 6. One cell's values scatter about the glass's.", "atoms_in_the_cell": {"Si": 23, "Ta": 78}, "structure": {"method": "A learned potential's quench, relaxed in r²SCAN by VASP.", "cubic_cell_side_angstrom": 12.037, "positions_angstrom": {"Si": [[4.73, 2.2, 0.29], [6.0, 3.35, 8.63], [3.51, 6.03, 5.22], [6.25, 0.29, 11.25], [0.86, 8.85, 2.01], [5.25, 0.11, 2.94], [0.2, 3.8, 1.12], [11.43, 0.84, 11.16], [1.36, 0.04, 3.98], [0.01, 3.49, 5.42], [11.16, 9.04, 9.09], [9.23, 6.24, 2.57], [3.35, 3.13, 3.6], [7.44, 8.2, 10.1], [5.89, 0.14, 6.35], [2.13, 4.42, 8.52], [2.44, 11.14, 0.22], [6.81, 10.55, 2.38], [3.34, 5.93, 11.94], [8.61, 4.86, 11.13], [2.11, 11.74, 8.15], [9.6, 5.37, 8.89], [8.77, 2.07, 3.33]], "Ta": [[10.78, 0.53, 4.37], [10.43, 10.49, 11.36], [11.48, 7.1, 3.71], [5.53, 7.83, 8.38], [3.05, 8.42, 0.81], [9.61, 2.68, 5.88], [1.52, 5.02, 3.85], [6.7, 0.74, 8.75], [2.95, 10.41, 2.91], [5.67, 4.79, 0.43], [8.92, 7.65, 7.83], [11.67, 3.68, 8.02], [6.94, 2.81, 11.06], [1.52, 1.83, 12.01], [10.46, 0.93, 8.78], [3.09, 0.97, 2.0], [6.73, 5.69, 9.65], [1.58, 8.95, 8.33], [5.21, 4.22, 5.0], [0.84, 11.05, 10.25], [2.86, 3.8, 1.22], [0.53, 8.24, 11.35], [10.72, 3.29, 10.79], [5.37, 8.38, 2.25], [7.82, 6.97, 0.51], [8.92, 7.08, 5.09], [10.69, 4.16, 3.31], [8.62, 2.99, 8.62], [8.76, 0.26, 6.79], [2.51, 3.42, 6.06], [10.54, 1.74, 1.36], [1.31, 6.04, 6.6], [8.47, 3.86, 1.43], [9.77, 7.58, 10.66], [5.89, 2.78, 2.8], [4.35, 10.74, 7.67], [7.51, 12.02, 4.38], [7.48, 5.17, 7.06], [7.29, 0.89, 1.41], [10.39, 8.52, 1.42], [2.34, 7.96, 4.02], [5.31, 7.74, 11.43], [8.02, 4.41, 4.42], [6.02, 10.28, 9.83], [3.96, 5.9, 2.55], [7.03, 9.87, 6.78], [2.98, 6.76, 9.49], [7.81, 9.9, 0.09], [4.9, 10.65, 0.59], [3.76, 0.9, 4.92], [8.77, 10.28, 9.04], [1.29, 1.93, 9.24], [11.94, 9.96, 4.05], [4.47, 5.22, 7.54], [4.05, 1.83, 7.69], [0.23, 11.53, 1.53], [11.99, 6.48, 8.97], [11.52, 10.93, 7.3], [3.8, 0.5, 10.35], [3.92, 3.77, 10.32], [9.41, 11.24, 2.26], [1.17, 6.32, 1.47], [8.08, 8.66, 3.19], [3.4, 9.65, 10.2], [5.15, 10.08, 4.73], [11.72, 8.26, 6.41], [0.88, 2.32, 3.12], [10.5, 5.47, 6.35], [10.67, 5.74, 0.45], [2.17, 10.43, 5.84], [6.06, 7.2, 5.42], [1.17, 4.75, 10.94], [9.49, 9.91, 5.41], [3.62, 8.15, 6.6], [0.76, 1.17, 6.36], [6.82, 2.48, 6.24], [6.67, 5.95, 2.87], [8.81, 0.74, 11.11]]}}, "density": {"method": "The volume that VASP's r²SCAN gave after the learned potential's quench.", "known_error": "Against 31 measured amorphous metals it was 3% high on average, and its root-mean-square error in a change was 9%.", "g_per_cm3": 14.1}, "resistivity": {"method": "Calculated by the Kubo–Greenwood formula, in r²SCAN without spin, by our plane-wave PAW DFT code, at 500 eV on a shifted 3×3×3 mesh. The formula's delta function is broadened to a half-width of 0.1 eV at 1/e of its height. The conductivity is averaged over the axes. The structure is VASP's relaxed one, with no thermal motion, so the temperature enters only by the Fermi function. Spin–orbit coupling, localisation beyond the cell, and a real sample's impurities, voids and surfaces are left out.", "known_error": "It narrowly missed our bar on 93 measured amorphous metals with under 40% of Mn, Fe and Co. It was about 10% low on average, and the root-mean-square error of the logarithm was 26% (32% among films), against 53% for one constant. By a split made afterwards, the 71 that are based on transition metals give 21% against 28%, with 83% of clearly different pairs in the right order, where our bar is 85%. All ten that measure over 300 µΩ cm came out at 0.4 to 0.7 of that. Only one of the 93 held nitrogen, and none was a boride or phosphide of an early transition metal.", "at_300_k_microohm_cm": 168.0, "at_other_broadenings_microohm_cm": {"0.05 eV": 167.0, "0.2 eV": 167.0, "0.4 eV": 167.0}, "notes_on_the_results": {"cautions": ["Among the checked alloys that were calculated at 100 to 200 µΩ cm, one constant did as well as this method (22%), so a small difference from another such alloy may not be real."]}}, "density_of_states": {"method": "Our sums over the same levels, in r²SCAN without spin, by our plane-wave PAW DFT code, each broadened by exp(−x²/s²) with s = 0.15 eV, and counting both spins.", "known_error": "It wasn't checked against measurements. A measured Sommerfeld coefficient is larger than the bare one, by the electrons' coupling to vibrations and spins.", "at_the_fermi_level_per_ev_and_atom": 0.62}, "run_times": ["r²SCAN ground state and Kubo–Greenwood sums in our DFT code (101 atoms): 248 s on 16 vCPUs (AMD EPYC)."]}